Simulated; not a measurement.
{"reaction": "VEt4 → VHEt3 + C2H4", "what": "β-Hydride elimination from Et in tetraethylvanadium, in the gas", "ligands": {"Et": "ethyl"}, "about": "Each species is calculated as one uncharged molecule in vacuum, in its lowest form found, whatever its form in a real solid, liquid or vapour. Molecules are chosen to fill series, and some have never been made.", "series": ["β-Hydride elimination from Et in MEt4, in the gas", "β-Hydride elimination from X in VX4, in the gas"], "method": {"program": "The DFT code, in Gaussian basis sets, with all electrons and scalar relativity (X2C).", "structures": "Shapes, conformers and spins were searched with the learned potential OrbMol-v2. The lowest few of each spin were then relaxed in PBE0-D3(BJ), which also gave the harmonic vibrations. That used x2c-TZVPPall on C and H, and the energies' basis on other atoms.", "energies": "Single points on those structures, each with a search for lower electronic states, in x2c-TZVPPall (quadruple zeta from K on) with added diffuse functions, and with no counterpoise correction. Open shells are unrestricted, and so is a singlet where that lowers it. Each species has the spin that is lowest in ωB97M-V, which is the main method. ωB97M(2) is a double hybrid. Its second-order term can fail badly for a partly filled d shell, above all in the first row.", "CCSD(T)": "On restricted Hartree–Fock orbitals, in x2c-TZVPPall, plus MP2's change on going to x2c-QZVPPall with added diffuse functions. Hf to Hg instead have cc-pwCVTZ-PP and cc-pwCVQZ-PP, with core potentials. The valence is correlated, with any shells just under it, and the rest is frozen. It isn't extrapolated to a complete basis.", "thermal_terms": "An ideal gas at 1 bar, of rigid rotors with PBE0-D3(BJ)'s unscaled harmonic vibrations. The entropy of modes under about 100 cm⁻¹ is damped by Grimme's formula. Only one conformer counts, so entropies and free energies of floppy molecules are rough. All the methods share these terms, and the spin–orbit shift.", "charges_and_bond_orders": "Intrinsic charges and spin populations come from the DFT code's own form of intrinsic atomic orbitals, and bond orders are Wiberg–Mayer indices in similar orbitals.", "spin_orbit_coupling": "Only degenerate radicals' first-order lowering is counted, from their PBE0 orbitals, or for a free atom from the DFT code's built-in PBE atom."}, "check_against_measurements": "This kind of step is unchecked, as the check had no such case. On 16 measured enthalpies of reductive elimination (of H2, CH4, SiH4 or a halogen, mostly from groups 13 and 14), ωB97M-V is off by a mean of 11 kJ/mol (3.7%), and passes the marks that were set beforehand.", "check_of_the_search": "Of 139 random reactions that were searched again, with 2.5 times the effort and other random starts, 0 of 263 species and 2 of 32 saddles came out over 4 kJ/mol lower. The largest fall in a barrier was 41 kJ/mol (13%). The reaction enthalpies moved by a mean of 0.1 kJ/mol (0.04%). That leaves out 1 whose repeat hadn't ended.", "products_less_reactants": {"enthalpy_at_298_K_kJ_per_mol": {"ωB97M-V": 130.1, "PBE0-D3(BJ)": 148.1, "r²SCAN-D4": 141.6, "ωB97M(2)": 135.0, "CCSD(T)": 132.0}, "agreement": "The 5 values agree on its sign. They span 18 kJ/mol, or 14% of ωB97M-V's.", "its_parts_kJ_per_mol": {"ωB97M-V electronic energy": 145.8, "spin–orbit shift": 0.0, "PBE0-D3(BJ) zero-point energy": -16.7, "heating to 298 K": 1.0}, "PBE0-D3(BJ)_entropy_at_298_K_J_per_mol_K": 162, "ωB97M-V_Gibbs_energy_at_1_bar_kJ_per_mol": {"298 K": 82, "500 K": 47, "700 K": 13}, "D3(BJ)_dispersion's_part_of_PBE0's_value_kJ_per_mol": 13.5}, "barrier": {"path": "One step, in the reactant's spin, in which a hydrogen moves from the ligand's β carbon to the centre, through a four-membered ring. No other mechanism was searched, and one may be faster.", "no_result": "The learned potential OrbMol-v2 found a saddle point, but neither PBE0-D3(BJ) nor ωB97M-V gave one from it that joins these reactants and products. That doesn't show that there is none."}, "species": [{"species": "VEt4", "name": "tetraethylvanadium", "formula": "C8H20V", "spin": "doublet", "⟨S²⟩_in_ωB97M-V": 0.769, "starts_relaxed": {"by the learned potential": 44, "by DFT, until clearly higher": 3}, "in_PBE0-D3(BJ)": {"bonds_to_the_centre": [{"ligand": "Et", "count": 4, "distances_Å": {"V–C": 2.012}, "bond_order": 0.86, "relaxed_force_constant_N_per_m": 189, "ligand's_intrinsic_charge_e": -0.32}], "angles_degrees": {"C–V–C": [105, 111, 112]}, "centre's_charge_e": {"intrinsic": 1.29, "Bader": 1.69}, "centre's_intrinsic_spin_population": 1.18, "dipole_moment_D": 0.01, "highest_filled_level_eV": -6.05, "orbital_gap_eV": 4.31, "zero_point_energy_kJ_per_mol": 664.3, "entropy_at_298_K_J_per_mol_K": 533, "strongest_harmonic_infrared_bands_[cm⁻¹,km/mol]": [[484, 89], [569, 76], [3022, 190], [3081, 94], [3105, 109]], "atoms_Å": "V 0.000 0.000 0.000; C -1.332 1.486 2.259; C -0.319 1.630 1.136; H -1.115 0.621 2.892; H -1.356 2.361 2.917; H -2.343 1.354 1.867; H 0.700 1.781 1.530; H -0.538 2.492 0.494; C -1.891 0.812 -2.201; C -1.670 -0.215 -1.103; H -2.745 0.565 -2.841; H -2.081 1.803 -1.784; H -1.019 0.898 -2.856; H -2.539 -0.298 -0.439; H -1.496 -1.221 -1.521; C 1.832 -0.788 -2.257; C 1.644 0.222 -1.137; H 2.662 -0.526 -2.922; H 2.041 -1.784 -1.861; H 0.939 -0.869 -2.882; H 1.454 1.234 -1.534; H 2.532 0.297 -0.498; C 1.395 -1.512 2.204; C 0.353 -1.642 1.107; H 1.196 -0.653 2.852; H 2.396 -1.376 1.787; H 1.435 -2.394 2.851; H 0.555 -2.495 0.448; H -0.656 -1.798 1.525"}}, {"species": "VHEt3", "name": "triethylhydridovanadium", "formula": "C6H16V", "spin": "doublet", "⟨S²⟩_in_ωB97M-V": 0.771, "starts_relaxed": {"by the learned potential": 32, "by DFT, until clearly higher": 3}, "in_PBE0-D3(BJ)": {"bonds_to_the_centre": [{"ligand": "H", "count": 1, "distances_Å": {"V–H": 1.666}, "bond_order": 0.86, "relaxed_force_constant_N_per_m": 173, "ligand's_intrinsic_charge_e": -0.33}, {"ligand": "Et", "count": 1, "distances_Å": {"V–C": 2.009}, "bond_order": 0.88, "relaxed_force_constant_N_per_m": 198, "ligand's_intrinsic_charge_e": -0.32}, {"ligand": "Et", "count": 2, "distances_Å": {"V–C": 1.987}, "bond_order": 0.88, "relaxed_force_constant_N_per_m": 188, "ligand's_intrinsic_charge_e": -0.28}], "angles_degrees": {"C–V–C": [99, 112], "C–V–H": [110, 111, 113]}, "centre's_charge_e": {"intrinsic": 1.2, "Bader": 1.66}, "centre's_intrinsic_spin_population": 1.21, "dipole_moment_D": 1.29, "highest_filled_level_eV": -6.36, "orbital_gap_eV": 4.41, "zero_point_energy_kJ_per_mol": 513.4, "entropy_at_298_K_J_per_mol_K": 476, "strongest_harmonic_infrared_bands_[cm⁻¹,km/mol]": [[533, 123], [598, 96], [1740, 368], [3026, 120], [3085, 64]], "atoms_Å": "V 0.000 0.000 0.000; H -1.140 0.325 1.170; C -1.622 -1.493 -2.033; C -0.516 -1.662 -1.004; H -1.341 -0.779 -2.811; H -2.545 -1.129 -1.575; H -1.869 -2.433 -2.537; H -0.783 -2.406 -0.239; H 0.424 -2.001 -1.462; C 1.098 1.435 -2.445; C 0.227 1.558 -1.212; H 2.156 1.421 -2.174; H 0.892 0.515 -2.999; H 0.953 2.266 -3.143; H 0.447 2.453 -0.620; H -0.851 1.597 -1.469; C 2.308 1.065 1.573; C 1.842 -0.108 0.734; H 3.153 0.806 2.219; H 2.624 1.894 0.937; H 1.513 1.437 2.225; H 1.597 -0.989 1.363; H 2.579 -0.432 -0.007"}}, {"species": "C2H4", "name": "ethylene", "formula": "C2H4", "smiles": "C=C", "spin": "singlet"}], "run_times": ["search over shapes, conformers and spins, with the learned potential OrbMol-v2, 3 runs (6 to 29 atoms): 14 to 303 s each on 4 vCPUs (AMD EPYC).", "PBE0-D3(BJ) relaxations and vibrations, in the DFT code (29 atoms): 844 s on 16 vCPUs (AMD EPYC).", "single points in four functionals, with PBE0's charges and bond orders, in the DFT code (29 atoms): 435 s on 16 vCPUs (AMD EPYC).", "PBE0-D3(BJ) relaxations and vibrations, in the DFT code (23 atoms): 754 s on 8 vCPUs (AMD EPYC).", "single points in four functionals, with PBE0's charges and bond orders, in the DFT code (23 atoms): 378 s on 8 vCPUs (AMD EPYC).", "PBE0-D3(BJ) relaxations and vibrations, in the DFT code (6 atoms): 10 s on 4 vCPUs (AMD EPYC).", "single points in four functionals, with PBE0's charges and bond orders, in the DFT code (6 atoms): 17 s on 4 vCPUs (AMD EPYC).", "CCSD(T) in a triple-zeta basis, and MP2 in a quadruple-zeta one, in the DFT code (29 atoms): 180 s on one H200.", "CCSD(T) in a triple-zeta basis, and MP2 in a quadruple-zeta one, in the DFT code (23 atoms): 107 s on one H100.", "CCSD(T) in a triple-zeta basis, and MP2 in a quadruple-zeta one, in the DFT code (6 atoms): 5 s on 4 vCPUs (AMD EPYC).", "search for the saddle point, with the learned potential OrbMol-v2 (29 atoms): 1,623 s on 4 vCPUs (AMD EPYC).", "PBE0-D3(BJ) saddle search and vibrations, in the DFT code (29 atoms): 2,065 s on 16 vCPUs (Intel Xeon).", "ωB97M-V saddle search, relaxations and vibrations, in the DFT code (29 atoms): 2,536 s on 16 vCPUs (AMD EPYC)."]}